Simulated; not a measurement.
{"formula": "Cd3ZnS4", "space_group": "P-43m", "property": "orbital make-up of the electronic states", "method": {"name": "r²SCAN, with Löwdin's projections of the states", "program": "our DFT code", "known_error": "In our tests on 61 crystals, our DFT code and VASP agreed within 0.05 eV on a centre and 1 point on a share nine times in ten, but another choice of orbitals often changes a share by 10 to 60% of itself, and typically moves a centre by 0.1 eV, or by 0.3 for an early metal's d and 0.7 for a metal's p."}, "notes": ["Our DFT code projects the states on free atoms' orbitals, made orthogonal by Löwdin's method, and our own script averages over energy, so counts and shares are approximate.", "A shell's centre is the mean energy of the middle 80% of its filled states, over all its element's atoms, and its marks are the means around their 10% and 90% points. Its count includes its share of the bonds, so a formally empty shell has one too.", "In our tests against measurement (in arXiv:1505.05245 and arXiv:2007.11150), r²SCAN put the d states of Zn and Cd 1.6 to 3.2 eV too high.", "Energies are from the valence-band top, and states are counted down to −17 eV. A shell may have gaps between its marks, so its centre is a mean and needn't be a level. Weight in a distant band can pull a mark far out, and the centre too.", "The shares of the highest filled and the lowest empty state are means over any states that are degenerate with them. Those within 0.3 eV can differ, since a flatter band nearby can outweigh that state.", "The remaining notes are on the crystal's structure and ground state.", "The gap in r²SCAN is typically 20 to 30% too narrow, by our tests."], "caution": "Some of these results are doubtful; see the notes after them.", "structure": {"cell": {"a": 5.753}, "sites": [["Cd", "3c", 0, 0.5, 0.5], ["Zn", "1a", 0, 0, 0], ["S", "4e", 0.2365, 0.2365, 0.2365]], "relaxed_in": "r²SCAN", "starting_structure": "a calculated one from the Materials Project"}, "values": {"filled_shells": {"Cd 4d": {"electrons_per_atom": 10.0, "centre_eV": -7.58, "lower_mark_eV": -7.8, "upper_mark_eV": -7.0}, "Zn 3d": {"electrons_per_atom": 10.0, "centre_eV": -5.92, "lower_mark_eV": -6.1, "upper_mark_eV": -5.4}, "S 3p": {"electrons_per_atom": 5.2, "centre_eV": -2.09, "lower_mark_eV": -5.0, "upper_mark_eV": -0.6}}, "shares_within_0.3_eV_of_the_valence_band_top_percent": {"S 3p": 90, "Cd 4d": 6, "Zn 3d": 2, "the rest": 2}, "shares_within_0.3_eV_of_the_conduction_band_bottom_percent": {"S 3p": 8, "the rest": 92}, "shares_of_the_highest_filled_state_percent": {"S 3p": 91, "Cd 4d": 6, "Zn 3d": 2, "the rest": 1}, "shares_of_the_lowest_empty_state_percent": {"the rest": 100}}, "ground_state": {"method": "r²SCAN", "program": "our DFT code", "energy_above_hull_meV_per_atom": 13, "magnetic_order": "none"}, "notes_on_the_results": {"notes": ["At the conduction-band bottom the band is so light that few k-points lie near it, so the shares within 0.3 eV of it may be off by 10 points.", "The rest of the states lies in shells that aren't named, such as most elements' outer s, or in no orbital, as between the atoms. At the conduction-band bottom it is so large that the named shells are a poor description. Most metals' empty p shells aren't projected on, so their neighbours' counts and shares take in part of that weight."]}, "run_times": {"this_property": ["Our DFT code, r²SCAN single point with density of states (8 atoms, 5×5×5 k-mesh, 10×10×10 k-mesh for the density of states): 18 s on 4 vCPUs (AMD EPYC)."]}}